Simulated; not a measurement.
{"formula": "Y2RhPt3Al4", "space_group": "P-4m2", "property": "plasma frequency and Fermi velocity", "method": {"name": "r²SCAN", "program": "The DFT code and BoltzTraP2 26.3.1", "known_error": "In our tests on 28 metals, its plasma frequencies missed the measured ones by 13% in the median and were mostly too high, most of all in the magnets Fe and FeSn, at 1.7 and 2.6 times the measured."}, "notes": ["BoltzTraP2 interpolated the bands from 288 irreducible k-points. The sums over the Fermi surface are at 300 K, without spin–orbit coupling. The plasma frequency is Drude's, unscreened. All electrons are taken to have one mean free path λ, which isn't calculated. Correlations that make electrons heavier are left out."], "structure": {"cell": {"a": 4.195, "c": 10.272}, "sites": [["Y", "2g", 0, 0.5, 0.2462], ["Rh", "1a", 0, 0, 0], ["Pt", "1b", 0.5, 0.5, 0], ["Pt", "2g", 0, 0.5, 0.6365], ["Al", "1c", 0.5, 0.5, 0.5], ["Al", "1d", 0, 0, 0.5], ["Al", "2g", 0, 0.5, 0.8745]], "relaxed_in": "r²SCAN", "starting_structure": "a calculated one from the Alexandria database"}, "values": {"plasma_frequency_eV": 4.28, "rms_fermi_velocity_1e5_m_per_s": 4.32, "resistivity_times_mean_free_path_1e-16_ohm_m2": 13.5, "lowest_plasma_frequency_eV": 3.48, "highest_plasma_frequency_eV": 4.62, "resistivity_times_mean_free_path_along_best_axis_1e-16_ohm_m2": 11.3, "resistivity_times_mean_free_path_along_worst_axis_1e-16_ohm_m2": 22.4}, "ground_state": {"method": "r²SCAN", "program": "dft", "energy_above_hull_meV_per_atom": 33, "magnetic_order": "none"}, "notes_on_the_results": {"notes": ["The plasma frequency is 4.62 eV in the ab plane and 3.48 along c, with a root mean square of 4.28. On their own k-mesh, these sums have 0.68 states per eV and atom at the Fermi level.", "The resistivity times λ is 11.3 × 10⁻¹⁶ Ω m² in the ab plane and 22.4 along c, with a harmonic mean of 13.5."]}, "run_times": {"this_property": ["r²SCAN single point with band energies (10 atoms, 256 k-points, bands at 50 k-points): 23 s on 4 vCPUs (Intel Xeon).", "r²SCAN single point with band energies, 4 runs (10 atoms, 256 k-points): from 10 s (bands at 126 k-points) to 22 s (bands at 320 k-points) on 16 vCPUs (AMD EPYC), summing to 67 s.", "BoltzTraP2, band interpolation and Boltzmann transport, 3 runs (10 atoms, 9 bands): from 5 s (288 irreducible k-points) to 7 s (50 irreducible k-points) on 4 vCPUs (AMD EPYC), summing to 18 s.", "Together these used 21 vCPU-minutes."]}}